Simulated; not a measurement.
{"formula": "K2B4O5(OH)4", "space_group": "Pbcn", "property": "a calculation that gave no result", "of": {"calculation": "Bader's analysis"}, "method": {"name": "Bader's analysis, for the crystal as relaxed in r²SCAN", "program": "dft"}, "notes": ["The remaining notes are on the crystal's structure and ground state.", "The gap in r²SCAN is typically 20 to 30% too narrow, by our tests."], "structure": {"cell": {"a": 10.156, "b": 6.635, "c": 12.129}, "sites": [["K", "8d", 0.1398, 0.1585, 0.0683], ["H", "8d", 0.0856, 0.3341, 0.4998], ["H", "8d", 0.146, 0.1433, 0.8071], ["B", "8d", 0.0467, 0.3719, 0.659], ["B", "8d", 0.1676, 0.4604, 0.3083], ["O", "4c", 0, 0.7547, 0.25], ["O", "8d", 0.0604, 0.5142, 0.8758], ["O", "8d", 0.0855, 0.2496, 0.5657], ["O", "8d", 0.1625, 0.4929, 0.6987], ["O", "8d", 0.2211, 0.1175, 0.8563]], "relaxed_in": "r²SCAN", "starting_structure": "a measured one from the Crystallography Open Database"}, "ground_state": {"method": "r²SCAN", "program": "dft", "energy_above_hull_meV_per_atom": 0, "magnetic_order": "none"}, "notes_on_the_results": {"notes": ["The DFT code has no result, since this run didn't finish."]}, "run_times": {"this_calculation": ["r²SCAN single point with Bader charges, stopped by an error, 3 runs (76 atoms, 54 k-points): 7.2 to 10 min each on 16 vCPUs, summing to 25 min."]}}